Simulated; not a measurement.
{"formula": "Dy3BeCrS7", "space_group": "P6_3", "property": "magnetic ground state among collinear orders", "method": {"name": "r²SCAN", "program": "our DFT code", "known_error": "On insulators without a U in our tests, it told rightly whether a magnet has a net moment or is an antiferromagnet in 124 of 135, missed measured ordered moments by 0.4 μB on average, and gave an order to 9 of 22 that really have none. Its competing phases and elements may have used one too. Put on one zero, their energies agreed within 0.13 meV per atom in nine of ten, but about one magnetic run in fifty ended in another state."}, "notes": ["The moments are spins alone, and a site's is that within a sphere whose radius is about 0.4 of its atom's shortest bond.", "Dy is calculated as trivalent, with its 4f electrons held in the core, so their moment and levels are left out. Its PAW file is pslibrary's, regenerated with an added f projector that was set by agreement with VASP."], "caution": "Some of these results are doubtful; see the notes after them.", "structure": {"cell": {"a": 9.552, "c": 6.016}, "sites": [["Dy", "6c", 0.1552, 0.3949, 0], ["Be", "2b", "1/3", "2/3", 0.4127], ["Cr", "2a", 0, 0, 0.3301], ["S", "2b", "1/3", "2/3", 0.7629], ["S", "6c", 0.096, 0.2275, 0.5863], ["S", "6c", 0.1005, 0.5785, 0.2788]], "relaxed_in": "r²SCAN", "starting_structure": "a calculated one from the Materials Project"}, "values": {"magnetic_order_without_4f_moments": "antiferromagnetic", "kind_of_order_is_decided_in_this_method": true, "net_moment_without_4f_moments_μB_per_formula_unit": 0.0, "site_moments_without_4f_moments_μB": {"Cr": [2.62, -2.62]}, "list_of_orders": [{"order": "the ground state's order (spins opposed in all of the Cr–Cr pairs at 3.02 Å and none at 9.54 Å)", "energy_meV_per_magnetic_atom": -66}, {"order": "spins opposed in all of the Cr–Cr pairs at 3.02 Å and 2/3 at 9.54 Å", "energy_meV_per_magnetic_atom": -66}, {"order": "spins opposed in half of the Cr–Cr pairs at 3.02 Å and 2/3 at 9.54 Å", "energy_meV_per_magnetic_atom": -36}, {"order": "spins opposed in half of the Cr–Cr pairs at 3.02 Å and none at 9.54 Å", "energy_meV_per_magnetic_atom": -36}, {"order": "parallel spins", "energy_meV_per_magnetic_atom": 0}]}, "ground_state": {"method": "r²SCAN", "program": "our DFT code", "energy_above_hull_meV_per_atom": 43}, "notes_on_the_results": {"notes": ["By their coarse meshes of k-points, the list's energies can be several meV off.", "Spins are opposed in all of the Cr–Cr pairs at 3.01 Å. The spins form alternating (001) layers, 3.0 Å apart.", "This is the lowest state found from seven collinear starts. The list's distances and energies, per Cr, are from rougher runs with fewer k-points, on the structure relaxed from parallel spins. With the two compared states relaxed and with the full k-points, this state lies 67 meV per Cr below parallel spins. The list leaves out further states, from +0.3 up.", "Without a U, the gap in r²SCAN of a compound with moments on an open d shell can be several times too narrow."]}}